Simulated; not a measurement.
{"formula": "AgZrSi2O7", "space_group": "C2", "property": "band gap", "method": {"name": "HSE06, without phonons or spin–orbit coupling", "program": "dft", "known_error": "We have no test on such magnets, and in our tests on 44 magnetic insulators of 3d metals HSE06 missed the measured gap by 0.7 eV on average."}, "notes": ["Whether the gap is direct is judged in the zone of the magnetic cell, which is twice as large as the crystal's primitive cell and folds its bands.", "The remaining notes are on the crystal's structure and ground state.", "r²SCAN can choose the wrong magnetic order, or give one to a crystal that really has none."], "values": {"band_gap_eV": 2.09, "gap_type": "indirect", "least_direct_gap_eV": 2.18, "sizes_of_the_largest_moments_within_atomic_spheres_μB": {"Ag": 0.54}}, "structure": {"cell": {"a": 6.837, "b": 8.579, "c": 4.77, "beta": 103.77}, "sites": [["Ag", "2a", 0, 0, 0], ["Zr", "2a", 0, 0.6168, 0], ["Si", "4c", 0.2041, 0.2903, 0.4141], ["O", "2b", 0, 0.2321, 0.5], ["O", "4c", 0.1214, 0.8015, 0.2866], ["O", "4c", 0.1718, 0.4559, 0.251], ["O", "4c", 0.2463, 0.6535, 0.7999]], "relaxed_in": "r²SCAN", "starting_structure": "a calculated one from the Open Quantum Materials Database"}, "ground_state": {"method": "r²SCAN", "program": "dft", "energy_above_hull_meV_per_atom": 72, "band_gap_eV": 0.77, "magnetic_order": "antiferromagnetic"}, "run_times": {"this_property": ["HSE06 single point with band energies (22 atoms, 24 k-points, bands at 7 k-points, spin-polarised): 46 s on 16 vCPUs (AMD EPYC)."]}}